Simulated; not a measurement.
{"formula": "C8H6N6NiZn", "space_group": "C2/c", "property": "refractive index and optical absorption", "method": {"name": "r²SCAN+rVV10 by independent particles, moved to HSE06's gap, without excitons, local fields, phonons or spin–orbit coupling", "program": "dft", "known_error": "In our tests on 54 crystals with direct gaps over 1.2 eV, it missed the refractive index measured below the gap by 3% on average, while Abbe numbers were about a quarter too high, and absorption near the edge was often only half the measured."}, "notes": ["The onsets share the error of HSE06's gap. In our tests on eight compounds of Cr, Fe, Co or Ni without moments, HSE06's gap was always wider than the measured one, by 0.5 to 2.3 eV, about as much as it lay above plain r²SCAN's.", "Coordinates of k are in the reciprocal axes of the conventional cell.", "The remaining notes are on the crystal's structure and ground state.", "The gap in r²SCAN+rVV10 is typically 20 to 30% too narrow, by our tests."], "caution": "Some of these results are doubtful; see the notes after them.", "structure": {"cell": {"a": 12.521, "b": 7.524, "c": 12.266, "beta": 100.28}, "sites": [["Zn", "4e", 0, 0.143, 0.25], ["Ni", "4c", 0.25, 0.25, 0], ["C", "8f", 0.1248, 0.2916, 0.6108], ["C", "8f", 0.1319, 0.3609, 0.5026], ["C", "8f", 0.1544, 0.111, 0.9078], ["C", "8f", 0.159, 0.2453, 0.1006], ["N", "8f", 0.0946, 0.019, 0.8508], ["N", "8f", 0.0992, 0.2417, 0.1626], ["N", "8f", 0.138, 0.419, 0.4166], ["H", "8f", 0.0533, 0.3463, 0.6384], ["H", "8f", 0.1975, 0.3284, 0.6696], ["H", "8f", 0.1191, 0.147, 0.6073]], "relaxed_in": "r²SCAN+rVV10", "starting_structure": "a measured one from the Crystallography Open Database"}, "values": {"refractive_index_at_long_wavelengths": 1.63, "electronic_permittivity": 2.65, "refractive_index_at_589_nm": 1.65, "refractive_index_at_589_nm_by_polarisation": {"along b": 1.57, "at 29° from a": 1.62, "at 19° from c": 1.75}, "birefringence_at_long_wavelengths": 0.176, "birefringence_at_589_nm": 0.184, "abbe_number": 42, "onset_of_direct_absorption_at_1_per_μm_eV": 5.23, "onset_above_band_gap_eV": 0.03, "onset_of_direct_absorption_at_10_per_μm_eV": 5.56, "direct_absorption_at_589_nm_per_μm": 0, "efficiency_of_an_ideal_solar_cell_0.5_μm_thick_by_direct_absorption_percent": 0.0}, "ground_state": {"method": "r²SCAN+rVV10", "program": "dft", "energy_above_hull_meV_per_atom": 272, "magnetic_order": "none"}, "notes_on_the_results": {"notes": ["Every transition is moved up by 1.84 eV, which makes the least direct gap 5.23 eV, as in HSE06. The band gap in HSE06 is 5.20 eV, and without phonons nothing is absorbed between the two.", "The transition across r²SCAN+rVV10's least direct gap, at a point near k = (0.24, 0, 0.39), is weak: its Kane energy 2|p|²/m is 0.16 eV, as a mean over polarisations. That is summed over the 2 transitions within about 0.03 eV of the lowest. The first transition at that point whose mean Kane energy is 1 eV or more lies 0.80 eV higher.", "Some polarisation reaches 1 per μm at 5.23 eV, but from 5.70 to 5.98 eV none does, and only at 6.02 eV do they all. The first polarisation lies along b and the last along b, 0° apart. In between, the strongest absorption falls back to 0.00 per μm, at 5.83 eV.", "Up to 12 eV, the mean ε₂, smoothed by 0.1 eV, has 5 peaks, of which the lowest in energy and the most prominent are 0.53 at 5.5 eV, 2.6 at 6.3 eV, 1.9 at 7.9 eV and 4.8 at 10.4 eV.", "A weaker band lies below the main absorption, and the onset at 1 per μm may be either's.", "The remaining notes are on the crystal's structure and ground state.", "Its volume ends 7% smaller than in the measured structure from which it began."]}, "run_times": {"this_property": ["HSE06 single point with band energies (44 atoms, 15 k-points, bands at 6 k-points): 47 s on 16 vCPUs (AMD EPYC).", "r²SCAN+rVV10 single point with independent-particle optics, 2 runs (44 atoms, 36 k-points): 31 s (1 k-point for the optics, 77 empty bands) and 4.0 min (135 empty bands, k·p interpolation between the k-points) on 16 vCPUs (AMD EPYC).", "Together these used 84 vCPU-minutes."]}}